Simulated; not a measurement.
{"formula": "PtSe2", "space_group": "R-3m", "property": "refractive index and optical absorption", "method": {"name": "r²SCAN+rVV10 by independent particles, moved to HSE06's gap, without excitons, local fields, phonons or spin–orbit coupling", "program": "dft", "known_error": "In our tests on 54 crystals with direct gaps over 1.2 eV, it missed the refractive index measured below the gap by 3% on average, while Abbe numbers were about a quarter too high, and absorption near the edge was often only half the measured."}, "notes": ["Local fields would lower the index and the absorption most for light polarised perpendicular to its layers. In our tests on four layered semiconductors, that index less the one within the layers was 0.2 to 0.6 too high, so a large birefringence may be half the real one, and a small one many times too small or of the wrong sign. If p, d or f levels of Pt form a band edge, spin–orbit coupling mixes them, which can shrink the spread between polarisations.", "The onsets share the error of HSE06's gap. In our tests on nine compounds of Pd, Pt or Ir without moments, none an oxide, fluoride or chloride, HSE06 missed the measured gap by 0.3 eV on average, either way.", "Coordinates of k are in the reciprocal axes of the conventional cell."], "caution": "The crystal's structure or ground state is in some doubt; see the notes after the results.", "values": {"refractive_index_at_long_wavelengths": 4.16, "electronic_permittivity": 17.3, "refractive_index_at_589_nm": 4.37, "refractive_index_at_589_nm_by_polarisation": {"across c": 4.84, "along c": 3.26}, "birefringence_at_long_wavelengths": 0.479, "birefringence_at_589_nm": 1.588, "abbe_number": null, "onset_of_direct_absorption_at_1_per_μm_eV": 1.1, "onset_above_band_gap_eV": 0.67, "onset_of_direct_absorption_at_10_per_μm_eV": 1.56, "direct_absorption_at_589_nm_per_μm": 49, "efficiency_of_an_ideal_solar_cell_0.5_μm_thick_by_direct_absorption_percent": 6.9}, "structure": {"cell": {"a": 3.708, "c": 33.216}, "sites": [["Pt", "6c", 0, 0, 0.0804], ["Se", "6c", 0, 0, 0.2132], ["Se", "6c", 0, 0, 0.3745]], "relaxed_in": "r²SCAN+rVV10", "starting_structure": "a calculated one from the Open Quantum Materials Database"}, "ground_state": {"method": "r²SCAN+rVV10", "program": "dft", "energy_above_hull_meV_per_atom": 5, "magnetic_order": "none"}, "notes_on_the_results": {"notes": ["Every transition is moved up by 0.41 eV, which makes the least direct gap 1.10 eV, as in HSE06. The band gap in HSE06 is 0.43 eV, and without phonons nothing is absorbed between the two.", "The transition across r²SCAN+rVV10's least direct gap, at a point near k = (0, 0.24, 1.3), is allowed: its Kane energy 2|p|²/m is 1.38 eV, as a mean over polarisations (0.34 across c and 3.5 along c).", "Some polarisation reaches 1 per μm at 1.10 eV, and at 1.19 eV all of them do, a spread of 0.09 eV. By axis, it is first reached at 1.19 eV across c and 1.10 eV along c.", "Up to 8 eV, the mean ε₂, smoothed, has peaks of 24 at 2.0 eV and 8.6 at 6.9 eV.", "Light of 589 nm lies above the direct gap, so the index there is the real part of a complex one, which we haven't tested and which can change fast with the wavelength. The mean index doesn't rise from 656 nm to 486, where it is 5.43 and 3.72, so it has no Abbe number.", "Sunlight (AM1.5G) offers 66.8 mA/cm² above the band gap of 0.43 eV, of which a film 500 nm thick on a mirror, with no reflection at its front, absorbs 43.9 by direct transitions. With only the radiative loss of a perfect absorber with that gap, a film's efficiency would be 6.9%. With so indirect a gap a real film also absorbs with a phonon's help, as silicon does, and could be far more efficient.", "The remaining notes are on the crystal's structure and ground state.", "The crystal lies 5 meV per atom above another structure of this formula, a measured one (COD 1539198) in space group P-3m1.", "In r²SCAN+rVV10, a gap as narrow as this crystal's is often half the real one, or less."]}, "run_times": {"this_property": ["HSE06 single point with band energies (6 atoms, 121 k-points, bands at 3 k-points): 16 s on 16 vCPUs (AMD EPYC).", "HSE06 single point (6 atoms, 121 k-points): 25 s on 16 vCPUs (AMD EPYC).", "r²SCAN+rVV10 single point with independent-particle optics, 2 runs (6 atoms, 338 k-points): 17 s (1 k-point for the optics, 20 empty bands) and 4.6 min (36 empty bands) on 4 vCPUs (AMD EPYC).", "Together these used 30 vCPU-minutes."]}}